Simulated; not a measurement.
{"step": "SiI3N(C(CH3)(NCH3))(CH3)* → Me-amd* + SiI3*", "abbreviations": {"Me-amd": "N,N'-dimethylacetamidinate, C4H9N2"}, "face": "CsCl-type RuSi(110)", "about": "Part of a network of reactions for the thermal atomic layer deposition of RuSi on itself. The slab was cut from the crystal at rev-vdW-DF2's lattice (a = 2.931 Å), and is 6.3 Å thick, with its lowest 50% of atoms held and Ru and Si outermost. In rev-vdW-DF2 it had the lowest surface energy of 8 endings of 5 low-index faces that aren't polar, each in its smallest cell, at chemical potentials midway between those of the film's equilibria with its two neighbouring solids. In rev-vdW-DF2's tests of this slab with Cl, CO and an adatom, a finer k-mesh than the energies' moved an energy of adsorption by up to 0.03 eV (1.5%), a wider cell (where the site was the same) by 0.02 eV (1.1%), and more held layers by 0.04 eV (2.2%), where the percentages are of those energies' mean size. The film is taken to be this form of the crystal, though it may grow in another, or be amorphous.", "method": "Plane-wave PAW DFT in our DFT code. rev-vdW-DF2 made the structures and vibrations, from starts that learned potentials proposed, and r²SCAN+rVV10, optB88-vdW and RPBE are single points on those structures. optB88-vdW is close kin to rev-vdW-DF2, so their agreement shows little, and RPBE has no dispersion, so it binds large fragments too weakly. A star marks what is adsorbed. Each fragment is alone in its cell on a clean face, where a film that grows is crowded and rough. Energies are electronic, with no zero-point energy unless they say so. The slab is Ru56Si56, with its lowest 56 atoms held, in a cell of 1.70 nm² by 25 Å, with a dipole correction. Its k-mesh is 2×2 shifted for structures and 3×3 for energies, which are extrapolated from a Gaussian smearing of 0.2 eV. Each energy had a search for lower electronic states. rev-vdW-DF2's also tested for a magnet, and the other methods have spin only where it found one. Reactants and products are each at their lowest found, and apart, from runs that aren't among those timed here. For a metal complex that any cycle doses, a whole silane, H2, O2, O3 and N2O, that is only among the forms in which it lands from the gas.", "search": "The learned potential PET-MAD began 36 scans and 80 guesses with the bonds half made, and refined the lowest. Another learned potential climbed from 32 copies of the lowest tops.", "known_errors": ["Against 9 binding energies of H, O and small molecules on Ru, Rh and Ir, derived from measurements, the mean absolute error was 0.33 eV (29% of the mean size) in rev-vdW-DF2, 0.49 (43%) in r²SCAN+rVV10, 0.33 (29%) in optB88-vdW and 0.29 (25%) in RPBE. In rev-vdW-DF2, all of them were too strong. RPBE's error is mostly that of NH₃ and two alkanes, which it binds too weakly or not at all. In rev-vdW-DF2, 7 differences between them of over 0.2 eV (0.61 on average) were 25% off, and 100% had the right sign. So rev-vdW-DF2 missed our pass mark (0.2 eV and 25%, with differences under 50% off and 85% right in sign). Trends between faces are barely tested. No measured case had a halogen, a precursor or a large ligand, or was on Mo or a compound.", "A random 162 steps were searched again on PET-MAD alone, about three times as hard and from another seed. In rev-vdW-DF2 its top was over 0.1 eV lower (about 14% of a typical barrier) in 24, and that much higher in 11. Only 10 of the lower ones were converged saddles that lead to the products, and those were at most 0.5 eV lower.", "As a test of the program alone, VASP made r²SCAN+rVV10 single points on the same structures for 1099 steps of smaller fragments without spin. Its barriers differed from our DFT code's by a mean 0.004 eV (0.6% of their mean size), and by at most 0.03."], "outcome": "Its barrier is unknown, which doesn't show that the step is slow. DFT converged no saddle on the lowest proposed path, and gave no sound estimate of its top.", "reaction_energy_eV": {"rev-vdW-DF2": -1.98, "r²SCAN+rVV10": -1.98, "optB88-vdW": -1.87, "RPBE": -2.01, "range": "0.14 eV, 7% of their mean size (0.11 eV without RPBE)", "signs": "agree"}, "notes": ["SiI3N(C(CH3)(NCH3))(CH3)* is taken as it lands from the gas, with no full bond from its Si to the slab. A form with one may be much lower, and may be the one in which it lands on another face.", "Whatever has over nine atoms other than H is in a wider cell than the rest. Each energy is taken against its own cell's clean slab."], "run_times": ["a search for a fragment's poses with the learned potential PET-MAD (131 atoms): 1,267 s on 16 vCPUs (AMD EPYC).", "a search for a step's saddles with the learned potential PET-MAD (131 atoms): 6,170 s on 16 vCPUs (Intel Xeon).", "rev-vdW-DF2 search for a saddle and its ends in our DFT code, with the learned potential PET-MAD choosing the steps (131 atoms): 5,423 s on 16 vCPUs (AMD EPYC).", "rev-vdW-DF2 relaxation of a slab in our DFT code (112 atoms): 51 s on 16 vCPUs (AMD EPYC).", "rev-vdW-DF2 single point on a slab in our DFT code, with a search for lower electronic states, 2 runs (112 atoms): 32 to 483 s each on 16 vCPUs (AMD EPYC).", "r²SCAN+rVV10 single point on a slab in our DFT code, with a search for lower electronic states (112 atoms): 232 s on 16 vCPUs (AMD EPYC).", "optB88-vdW single point on a slab in our DFT code, with a search for lower electronic states (112 atoms): 64 s on 16 vCPUs (AMD EPYC).", "RPBE single point on a slab in our DFT code, with a search for lower electronic states (112 atoms): 51 s on 16 vCPUs (AMD EPYC).", "searches for saddles and their ends with a learned potential, and not DFT (131 atoms): 10 s on one shared H100.", "rev-vdW-DF2 relaxation of a held top in our DFT code, with the learned potential PET-MAD choosing the steps (131 atoms): 163 s on 16 vCPUs (AMD EPYC)."]}